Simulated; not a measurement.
{"formula": "TiCu", "space_group": "P4/nmm", "property": "core-level shift in X-ray photoemission", "of": {"line": "Ti 2p", "reference": "titanium, in space group 194"}, "method": {"name": "r²SCAN without spin–orbit coupling, with a core electron lifted to the Fermi level on one atom in a supercell of 32 atoms, and the valence electrons relaxed (ΔSCF). Our own script subtracts the reference crystal's result", "program": "VASP 6.6.1", "known_error": "In our tests on 43 lines of metals it missed the measured shifts by 0.3 eV on average, and Pd's and Pt's in intermetallics were about 0.6 too high."}, "notes": ["A positive shift is a higher binding energy than the reference's. The initial-state part is from the level's depth in the ground state, and the screening part is positive where the hole is screened less well than in the reference. Satellites, vibrations and surfaces are left out.", "The level's depth is from the crystal's own cell, and the screening part from two runs of the supercell with the same settings, with the hole and without. There the hole's atom is a species of its own, and the others may have softer PAW files.", "The reference was calculated at its measured structure."], "caution": "The crystal's structure or ground state is in some doubt; see the notes after the results.", "structure": {"origin_choice": 2, "cell": {"a": 3.1, "c": 5.868}, "sites": [["Ti", "2c", 0.25, 0.25, 0.1459], ["Cu", "2c", 0.25, 0.25, 0.6092]], "relaxed_in": "r²SCAN", "starting_structure": "a measured one from the Crystallography Open Database"}, "values": {"binding_energy_from_the_fermi_level_eV": 453.77, "binding_energy_shift_eV": -0.03, "initial_state_part_eV": -0.08, "screening_part_eV": 0.05, "counted_from": "the Fermi level", "reference_counted_from": "the Fermi level"}, "ground_state": {"method": "r²SCAN", "program": "our DFT code", "energy_above_hull_meV_per_atom": 0, "magnetic_order": "none"}, "notes_on_the_results": {"notes": ["The remaining notes are on the crystal's structure and ground state.", "Learned potentials relaxed some other structures of this formula and put them higher, and DFT didn't calculate them, so one may still be lower."]}, "run_times": {"this_property": ["VASP, r²SCAN ground state with its core levels, 2 runs: 37 s (2 atoms, 6,776 k-points) and 47 s (4 atoms, 3,600 k-points) on 16 vCPUs (AMD EPYC).", "VASP, r²SCAN ΔSCF core-level binding energy from a ground state and a core-hole run, 2 runs: 8.3 min (36 atoms, 4×4×4 k-mesh) and 15 min (32 atoms, 75 k-points) on 16 vCPUs (AMD EPYC).", "Together these used 6.6 vCPU-hours.", "Its runs, timed or not, include those on its reference."]}}